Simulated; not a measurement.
{"formula": "BaAl2Se4", "space_group": "Cccm", "property": "electric field gradients and quadrupole couplings", "method": {"name": "r²SCAN+rVV10", "program": "dft", "known_error": "In our tests on 74 crystals, 83 quadrupole couplings of various elements lay typically 10% from the measured ones, and within 25% four times in five, though small ones can be far off."}, "notes": ["The gradients are for atoms at rest. Vzz is the tensor's principal value of largest size. A coupling is the size of eQVzz/h, for the isotope's tabulated quadrupole moment Q (Stone, IAEA, INDC(NDS)-0833, 2021). A site's number counts its element's sites in the structure's order.", "The remaining notes are on the crystal's structure and ground state.", "The gap in r²SCAN+rVV10 is typically 20 to 30% too narrow, by our tests."], "values": {"sites": {"Ba": {"Vzz_1e21_V_per_m2": 6.33, "asymmetry": 0.21, "isotope": "137Ba", "quadrupole_coupling_size_MHz": 36.1, "highest_NQR_line_MHz": 18.2}, "Al": {"Vzz_1e21_V_per_m2": -0.75, "asymmetry": 0.22, "Vzz_axis": "at 34° to its shortest bond (to Se)", "isotope": "27Al", "quadrupole_coupling_size_MHz": 2.66, "highest_NQR_line_MHz": 0.79}, "Se1": {"Vzz_1e21_V_per_m2": -12.7, "asymmetry": 0.4}, "Se2": {"Vzz_1e21_V_per_m2": -12.8, "asymmetry": 0.44}}}, "structure": {"cell": {"a": 6.192, "b": 11.353, "c": 11.385}, "sites": [["Ba", "4a", 0, 0, 0.25], ["Al", "8l", 0.0007, 0.2568, 0], ["Se", "8k", 0.25, 0.25, 0.1612], ["Se", "8l", 0.2404, 0.911, 0]], "relaxed_in": "r²SCAN+rVV10", "starting_structure": "a calculated one from the Materials Project"}, "ground_state": {"method": "r²SCAN+rVV10", "program": "dft", "energy_above_hull_meV_per_atom": 0, "magnetic_order": "none"}, "notes_on_the_results": {"notes": ["By Löwdin's projections, Al's p orbital along the axis of Vzz holds 0.54 electrons, and the two across it 0.56 each on average. These counts move charge from anions to cations, so they compare only between sites with like neighbours, and to about 0.03 electron. In our tests an imbalance of under 0.2 electron followed the gradient poorly."]}, "run_times": {"this_property": ["r²SCAN+rVV10 single point with electric field gradients (14 atoms, 108 k-points): 30 s on 4 vCPUs (AMD EPYC).", "r²SCAN+rVV10 single point (14 atoms, 108 k-points): 43 s on 4 vCPUs (AMD EPYC).", "Together these used 4.9 vCPU-minutes."]}}